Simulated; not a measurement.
{"title": "On chlorinated monoclinic HfO₂(-111), with 9.2 Cl per nm², one Hf atom takes 1 tfac in exchange for the surface's halide", "sort": "ligand exchange", "process": "A model of a step in thermal atomic layer etching. Materials and reagents are varied systematically, so this pair needn't be a known or workable etch.", "surface": "chlorinated monoclinic HfO₂(-111), with 9.2 Cl per nm². The reacting atom is one of the top Hf atoms, chosen for its bonds to Cl. As prepared it has 4 O and 3 Cl as neighbours, of which no Cl is terminal. But the starting surface here is a rebuilt form that a search found, 0.76 eV below the prepared one in r²SCAN+rVV10, in which the Hf atom has already come out onto the surface, 3.2 Å from its site, and has 5 Cl and 1 O as neighbours. Some O and Cl have also changed sites.", "notation": "Each energy is that of its equation's right side less the left, so it's negative where energy is released. What isn't in square brackets is a gas. tfac is trifluoroacetylacetonate.", "series": [{"series": "On chlorides, heavier halides and chlorinated surfaces, a metal atom takes 1 tfac in exchange for the surface's halide", "what_changes": "the surface", "here": "chlorinated monoclinic HfO₂(-111), with 9.2 Cl per nm²"}, {"series": "On chlorinated monoclinic HfO₂(-111), with 9.2 Cl per nm², one Hf atom takes 1 of an anionic ligand in exchange for the surface's halide", "what_changes": "the ligand", "here": "tfac"}, {"series": "On chlorinated monoclinic HfO₂(-111), with 9.2 Cl per nm², one Hf atom takes one tfac after another", "what_changes": "their number", "here": 1}], "method": {"slab": "The slab was cut from the bulk crystal, with 3 trilayers, of which the lowest is held. Some of the top layer's O were each exchanged for two Cl, at places that were sought with the learned potential PET-MAD and ranked in r²SCAN+rVV10. Its back has the same ending, which is held too. For this record DFT relaxed all but the 42 held atoms of the slab's 120 (Hf₃₆O₆₀Cl₂₄), in a periodic cell of 11.87 by 12.09 Å at 114° (1.31 nm²) that is 30 Å high.", "dft": "Plane-wave PAW DFT in our DFT code, with a cutoff of 570 eV (around which the plane waves fade out), the Γ point alone, Gaussian smearing of 0.02 eV and a dipole correction. Each gas is one molecule in a box, at the same cutoff. Structures were converged on r²SCAN+rVV10's own forces, to 0.03 eV/Å unless a doubt says otherwise, by our optimiser, in which a learned potential only chooses the next point. Each energy is then a single point with a search for lower electronic states, magnetic ones included. The values in HSE06-D3(BJ), rev-vdW-DF2, RPBE and ωB97M-V are such single points on r²SCAN+rVV10's structures, and not those methods' own minima or saddles. RPBE has no dispersion term, so can put a state that dispersion binds, as it does a large adsorbed molecule, far too high.", "search": "Each changed surface was searched with the potential PET-MAD-S 1.6, learned from r²SCAN without spin, with D3(BJ) added, in 288 to 528 relaxations from random starts, short hot dynamics, ligands placed anew and hops of anions. Only forms in which every ligand is whole and bonded to the reacting atom, and no other metal atom has moved by over 1.6 Å, were counted. Those counts include a deeper search, from new starts and with more moves of anions, for the starting surface, the surface with 1 tfac on its Hf atom and 1 Cl fewer and the surface without its Hf atom and 4 Cl. The prepared surface stays the start unless DFT puts another form over 0.1 eV lower. The vacancy was also searched without the limit on moves, which gained 0.1 eV at most. More starts were then made from these states' forms and their relatives' (with other ligands, or more or fewer, on this slab or a like one), and most were first relaxed and ranked with a second learned potential. Such a start led DFT to the given form of [the starting surface] and [the surface with 1 tfac on its Hf atom and 1 Cl fewer]. This record's counts and times leave out that ranking, and the starts that weren't kept. Molecules' shapes and spins were searched with the learned potential OrbMol-v2. DFT relaxed the lowest one or few of each, and its own lowest is given. A lower form may exist."}, "known_errors": ["This sort missed our check against the temperatures at which chlorosilanes and TiCl₄ begin to etch fluoride powders, which tests only an order. Over 17 cases, the energy of an atom's whole removal from one flat face in r²SCAN+rVV10 put 28 of 38 like pairs (74%) in the measured order, where the mark was 75% and chance gives 50%. Those cases rest on seven slabs, and no other ligand or sort of surface was tested.", "A search with twice the effort and another seed led DFT to a form of one of the changed surfaces over 0.1 eV lower in 11 of 46 repeated cases (by up to 1.33 eV). Those repeats were made without any deeper search. On halides, slabs with 1.5 to 2.1 times the atoms changed 12 cases' energies by 0.076 eV on average (2.1% of their mean size), and by at most 0.22. VASP, on the same structures and where it found the same total moments, changed 26 cases' energies by 0.035 eV on average (1.3% of their mean size), and by at most 0.18. A finer k-mesh changed 24 cases' energies by 0.007 eV on average (0.2% of their mean size), and by at most 0.08.", "With two or more ligands on the atom, one search alone can miss a far lower form. ", "Molecules and crystals passed our check of the changes between like cases, against measured or tabulated enthalpies, which include the vibrations that these energies lack. r²SCAN+rVV10's mean errors, with their shares of the enthalpies' mean size, were 0.17 eV (5%) for 19 sublimations of halides, 0.10 eV (9%) for 13 gaseous dimers and adducts, 0.31 eV (33%) for 9 gas reactions that each exchange two to four F for Cl (half of it from InF₃ alone) and 0.33 eV (35%) for 4 reactions that form gaseous acetylacetonates. In the first two groups its values mostly lie above the enthalpies. On r²SCAN+rVV10's structures the four shares were 4, 8, 50 and 52% in HSE06-D3(BJ); 11, 10, 39 and 46% in rev-vdW-DF2; 43, 42, 41 and 53% in RPBE; 4, 5, 35 and 24% in ωB97M-V.", "Energies are electronic ones, extrapolated to no smearing, with no zero-point, thermal or entropy terms and no spin–orbit coupling. They hold for this slab and coverage, and the slab's size wasn't varied for this case.", "These are differences between minima. No barrier was calculated, nor any decomposition of the ligands, and each gas is the one written molecule, though some would condense or form larger ones."], "doubts": ["Its Cl are crowded, as close as about 3 Å, so taking one off also releases strain."], "values": [{"quantity": "energy to take up the last ligand from its acid", "definition": "[the starting surface] + Htfac → [the surface with 1 tfac on its Hf atom and 1 Cl fewer] + HCl", "eV": {"r²SCAN+rVV10": -0.41, "HSE06-D3(BJ)": -0.31, "rev-vdW-DF2": -0.29, "RPBE": 0.28, "ωB97M-V": -0.57}, "agreement": "The 4 methods with dispersion agree on the sign, and span 0.28 eV, or 68% of r²SCAN+rVV10's value. RPBE, without dispersion, has the opposite sign to r²SCAN+rVV10."}, {"quantity": "energy for the atom to leave with its ligands", "definition": "[the surface with 1 tfac on its Hf atom and 1 Cl fewer] → [the surface without its Hf atom and 4 Cl] + HfCl₃(tfac)", "eV": {"r²SCAN+rVV10": 2.39, "HSE06-D3(BJ)": 2.59, "rev-vdW-DF2": 1.93, "ωB97M-V": 2.69}}, {"quantity": "energy for the atom to leave as its plain halide", "definition": "[the starting surface] → [the surface without its Hf atom and 4 Cl] + HfCl₄", "eV": {"r²SCAN+rVV10": 2.27, "HSE06-D3(BJ)": 2.53, "rev-vdW-DF2": 1.85, "RPBE": 0.02, "ωB97M-V": 2.51}, "agreement": "The 4 methods with dispersion agree on the sign, and span 0.68 eV, or 30% of r²SCAN+rVV10's value."}, {"quantity": "energy of the whole removal from this site", "definition": "[the starting surface] + Htfac → [the surface without its Hf atom and 4 Cl] + HfCl₃(tfac) + HCl", "eV": {"r²SCAN+rVV10": 1.98, "HSE06-D3(BJ)": 2.28, "rev-vdW-DF2": 1.65, "RPBE": 0.07, "ωB97M-V": 2.12}, "agreement": "The 4 methods with dispersion agree on the sign, and span 0.63 eV, or 32% of r²SCAN+rVV10's value. RPBE, without dispersion, has the same sign as r²SCAN+rVV10."}], "notes": ["Around the vacancy, 1 of the surface's own O has changed site. That state's energy includes this, on which the methods can differ much."], "states": {"about": "All of these are r²SCAN+rVV10's, unless a key names another method. An atom's number is its place in the cell, and a bonded neighbour is any atom within about 1.3 times the sum of the covalent radii. A slab's gap and edges are those of the whole thin slab at its k-points, surface states and underside included, so they aren't the material's own. Where a molecule has no bound empty level, its LUMO is a state of its box. The dipole is the whole cell's, and is positive where its positive end is on top. Numbers differ from state to state. Positions are those of the reacting atom, its ligands and their bonded neighbours, or of the atoms around a vacancy, with the vacuum along +z.", "each": [{"state": "the starting surface", "formula": "Hf₃₆O₆₀Cl₂₄", "other_starts_relaxed_by_dft_lie_higher_by_eV": [0.72, 0.72, 0.75, 0.76], "bonded_neighbours_Å": {"Hf107": "O104 2.06, Cl109 2.29, Cl110 2.34, Cl120 2.50, Cl114 2.52, Cl116 2.86"}, "bonds_that_tie_it_to_the_surface_Å": {"Hf107": [2.06, 2.5, 2.52, 2.86]}, "bader_charges_e": {"Hf107": 2.5}, "gap_eV": {"r²SCAN+rVV10": 3.55, "HSE06-D3(BJ)": 4.51}, "band_edges_from_the_vacuum_eV": {"r²SCAN+rVV10": {"highest_filled": -7.9, "lowest_empty": -4.36}, "HSE06-D3(BJ)": {"highest_filled": -8.5, "lowest_empty": -4.0}}, "dipole_e_Å": -0.1, "positions_Å": "O104 6.71 9.08 15.71; Hf107 6.29 8.54 17.65; Cl109 7.94 8.76 19.23; Cl110 4.61 7.65 19.00; Cl114 7.03 6.25 16.92; Cl116 3.93 8.69 16.04; Cl120 5.54 10.93 17.63"}, {"state": "the surface with 1 tfac on its Hf atom and 1 Cl fewer", "formula": "Hf₃₆C₅H₄O₆₂Cl₂₃F₃", "other_starts_relaxed_by_dft_lie_higher_by_eV": [0.22, 0.22, 0.25, 1.5, 1.56, 1.56, 1.8], "bonded_neighbours_Å": {"Hf107": "O104 2.06, O129 2.06, O120 2.11, Cl109 2.33, Cl119 2.57, Cl113 2.86, Cl114 2.90"}, "bonds_that_tie_it_to_the_surface_Å": {"Hf107": [2.06, 2.57, 2.86, 2.9]}, "ligands'_bonds_to_metal_atoms_Å": ["tfac: O120–Hf107 2.11, O129–Hf107 2.06"], "bader_charges_e": {"Hf107": 2.62, "O120": -1.23, "O129": -1.24, "sum over the ligands": -0.64}, "gap_eV": {"r²SCAN+rVV10": 3.23, "HSE06-D3(BJ)": 4.12}, "band_edges_from_the_vacuum_eV": {"r²SCAN+rVV10": {"highest_filled": -7.05, "lowest_empty": -3.83}, "HSE06-D3(BJ)": {"highest_filled": -7.61, "lowest_empty": -3.49}}, "dipole_e_Å": 0.58, "positions_Å": "O104 6.77 9.16 15.80; Hf107 6.82 8.98 17.86; Cl109 5.11 8.00 19.11; Cl113 7.02 6.32 16.83; Cl114 9.09 10.56 16.98; Cl119 5.40 11.09 17.51; O120 7.35 10.33 19.38; C121 8.29 10.36 20.24; C122 8.37 11.70 20.97; F123 9.35 11.72 21.89; F124 8.62 12.68 20.09; F125 7.22 11.98 21.58; C126 9.16 9.34 20.54; C127 9.05 8.11 19.88; C128 9.75 6.90 20.40; O129 8.31 7.97 18.86; H130 9.88 9.46 21.34; H131 9.24 6.58 21.32; H132 9.72 6.10 19.67; H133 10.78 7.13 20.67"}, {"state": "Htfac", "formula": "C₅H₅O₂F₃", "bonded_neighbours_Å": {"H1": "O11 1.02"}, "bader_charges_e": {"H1": 0.65, "O11": -1.19}}, {"state": "HCl", "formula": "HCl", "bonded_neighbours_Å": {"H1": "Cl2 1.28"}, "bader_charges_e": {"H1": 0.29, "Cl2": -0.29}}, {"state": "the surface without its Hf atom and 4 Cl", "formula": "Hf₃₅O₆₀Cl₂₀", "other_starts_relaxed_by_dft_lie_higher_by_eV": [0.0, 0.34, 0.34, 0.5], "bonded_neighbours_Å": {"Cl115": "Hf94 2.48, Hf101 2.60", "O104": "Hf88 1.93, Hf101 1.98", "Hf101": "O104 1.98, O98 1.98, O77 2.00, O93 2.15, O87 2.29, Cl115 2.60", "Hf94": "O99 2.06, O85 2.11, O82 2.12, O93 2.16, O73 2.22, Cl115 2.48, Cl111 2.68", "Cl108": "Hf59 2.53, Hf89 2.55", "Cl109": "Hf95 2.54, Hf100 2.62", "Hf89": "O105 2.04, O80 2.05, O85 2.20, O83 2.25, O71 2.34, Cl114 2.38, Cl108 2.55", "Hf88": "O104 1.93, O84 2.08, O92 2.14, O79 2.20, O72 2.24, O87 2.26, Cl113 2.69"}, "gap_eV": {"r²SCAN+rVV10": 3.48, "HSE06-D3(BJ)": 4.45}, "dipole_e_Å": 0.34, "positions_Å": "Hf88 2.24 9.04 14.48; Hf89 7.80 5.41 14.71; Hf94 8.46 9.37 14.71; Hf101 5.12 10.62 14.81; O104 3.85 9.27 15.52; Cl108 5.81 6.82 13.96; Cl109 3.71 5.14 16.27; Cl115 6.57 9.03 16.29"}, {"state": "HfCl₃(tfac)", "formula": "HfC₅H₄O₂Cl₃F₃", "bonded_neighbours_Å": {"Hf1": "O5 2.07, O14 2.13, Cl4 2.32, Cl2 2.33, Cl3 2.34"}, "bader_charges_e": {"Hf1": 2.53, "Cl2": -0.62, "Cl3": -0.64, "Cl4": -0.62, "O5": -1.23, "O14": -1.24}, "homo_lumo_gap_eV": {"r²SCAN+rVV10": 3.55, "HSE06-D3(BJ)": 4.42}, "positions_Å": "Hf1 9.31 9.90 7.57; Cl2 8.29 8.11 6.50; Cl3 8.37 11.68 6.37; Cl4 11.56 10.21 7.05; O5 8.49 10.74 9.28; C6 8.47 10.44 10.52; C7 7.69 11.46 11.36; F8 8.23 12.68 11.23; F9 6.42 11.52 10.93; F10 7.67 11.14 12.66; C11 9.06 9.36 11.12; C12 9.79 8.42 10.36; C13 10.44 7.24 10.99; O14 9.92 8.55 9.10; H15 8.97 9.23 12.19; H16 11.51 7.30 10.81; H17 10.08 6.34 10.50; H18 10.25 7.19 12.06"}, {"state": "HfCl₄", "formula": "HfCl₄", "bonded_neighbours_Å": {"Hf1": "Cl5 2.30, Cl4 2.30, Cl2 2.30, Cl3 2.30"}, "bader_charges_e": {"Hf1": 2.39, "Cl5": -0.6}}]}, "run_times": ["r²SCAN+rVV10 relaxation in our DFT code, with the learned potential PET-MAD choosing the steps, 25 runs (115 to 133 atoms): 49 to 496 s each on 16 vCPUs (AMD EPYC, AMD EPYC 9755, Intel Xeon).", "r²SCAN+rVV10 single point in our DFT code, with a search for lower electronic states, 25 runs (115 to 133 atoms): 109 to 611 s each on 16 vCPUs (AMD EPYC, AMD EPYC 9755, Intel Xeon).", "search for low forms with the learned potential PET-MAD and D3(BJ), 4 runs (115 to 133 atoms): 1,034 to 2,936 s each on 16 vCPUs (AMD EPYC, Intel Xeon).", "search for low forms with the learned potential PET-MAD and D3(BJ), 3 runs (115 to 120 atoms): 1,703 to 2,134 s each on 32 vCPUs (AMD EPYC, Intel Xeon).", "rev-vdW-DF2 single point in our DFT code, with a search for lower electronic states, 4 runs (115 to 133 atoms): 59 to 175 s each on 16 vCPUs (AMD EPYC, AMD EPYC 9755).", "RPBE single point in our DFT code, with a search for lower electronic states, 4 runs (115 to 133 atoms): 42 to 157 s each on 16 vCPUs (AMD EPYC, AMD EPYC 9755).", "HSE06-D3(BJ) single point in our DFT code, with a search for lower electronic states, 2 runs (120 to 133 atoms): 22 to 28 s each on one H100.", "ωB97M-V single point in our DFT code, with a search for lower electronic states, 2 runs (120 to 133 atoms): 77 to 79 s each on one H100.", "search for a molecule's low forms with the learned potential OrbMol-v2, 4 runs (2 to 18 atoms): 9 to 101 s each on 8 vCPUs (AMD EPYC, Intel Xeon).", "r²SCAN+rVV10 relaxation of a molecule in our DFT code, with the learned potential OrbMol-v2 choosing the steps, 4 runs (2 to 18 atoms): 13 to 51 s each on 16 vCPUs (AMD EPYC).", "r²SCAN+rVV10 single point of a molecule in our DFT code, with a search for lower electronic states, 2 runs (15 to 18 atoms): 43 to 169 s each on 16 vCPUs (AMD EPYC, Intel Xeon).", "rev-vdW-DF2 single point of a molecule in our DFT code, with a search for lower electronic states, 2 runs (15 to 18 atoms): 20 to 104 s each on 16 vCPUs (AMD EPYC, Intel Xeon).", "RPBE single point of a molecule in our DFT code, with a search for lower electronic states, 2 runs (15 to 18 atoms): 10 to 74 s each on 16 vCPUs (AMD EPYC, Intel Xeon).", "HSE06-D3(BJ) single point of a molecule in our DFT code, with a search for lower electronic states (15 atoms): 19 s on one H200.", "ωB97M-V single point of a molecule in our DFT code, with a search for lower electronic states, 2 runs (5 to 15 atoms): 16 to 22 s each on one H200.", "r²SCAN+rVV10 single point of a molecule in our DFT code, with a search for lower electronic states, 2 runs (2 to 5 atoms): 37 to 41 s each on 8 vCPUs (AMD EPYC).", "rev-vdW-DF2 single point of a molecule in our DFT code, with a search for lower electronic states, 2 runs (2 to 5 atoms): 21 to 23 s each on 8 vCPUs (AMD EPYC).", "RPBE single point of a molecule in our DFT code, with a search for lower electronic states, 2 runs (2 to 5 atoms): 9 to 12 s each on 8 vCPUs (AMD EPYC).", "HSE06-D3(BJ) single point of a molecule in our DFT code, with a search for lower electronic states (2 atoms): 17 s on 8 vCPUs (AMD EPYC).", "ωB97M-V single point of a molecule in our DFT code, with a search for lower electronic states (2 atoms): 60 s on 8 vCPUs (AMD EPYC).", "HSE06-D3(BJ) single point in our DFT code, with a search for lower electronic states (115 atoms): 23 s on one H200.", "ωB97M-V single point in our DFT code, with a search for lower electronic states (115 atoms): 60 s on one H200.", "HSE06-D3(BJ) single point of a molecule in our DFT code, with a search for lower electronic states, 2 runs (5 to 18 atoms): 12 to 20 s each on one H100.", "ωB97M-V single point of a molecule in our DFT code, with a search for lower electronic states (18 atoms): 30 s on one H100.", "HSE06-D3(BJ) single point in our DFT code, with a search for lower electronic states (115 atoms): 547 s on 16 vCPUs (AMD EPYC).", "ωB97M-V single point in our DFT code, with a search for lower electronic states (115 atoms): 2,744 s on 16 vCPUs (AMD EPYC)."]}